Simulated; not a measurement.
{"formula": "ZrRh2Au", "space_group": "P4/mmm", "property": "orbital make-up of the electronic states", "method": {"name": "r²SCAN, with Löwdin's projections of the states", "program": "our DFT code", "known_error": "In our tests on 61 crystals, our DFT code and VASP agreed within 0.05 eV on a centre and 1 point on a share nine times in ten, but another choice of orbitals often changes a share by 10 to 60% of itself, and typically moves a centre by 0.1 eV, or by 0.3 for an early metal's d and 0.7 for a metal's p."}, "notes": ["Our DFT code projects the states on free atoms' orbitals, made orthogonal by Löwdin's method, and our own script averages over energy, so counts and shares are approximate.", "A shell's centre is the mean energy of the middle 80% of its filled states, over all its element's atoms, and its marks are the means around their 10% and 90% points. Its count includes its share of the bonds, so a formally empty shell has one too.", "Energies are from the Fermi level, and states are counted down to −12 eV, or −17 for Zr 4d. A shell may have gaps between its marks, so its centre is a mean and needn't be a level. Weight in a distant band can pull a mark far out, and the centre too.", "Densities of states are of both spins, and are converged to about 5%, except beside narrow peaks and in dips. Those at the Fermi level are averaged over about 0.1 eV, so beside a steep edge they take in its tail.", "The rest of the states lies in shells that aren't named, such as most elements' outer s, or in no orbital, as between the atoms. Most metals' empty p shells aren't projected on, so their neighbours' counts and shares take in part of that weight.", "These states are calculated without spin–orbit coupling, which would split Au 5d."], "caution": "The crystal's structure or ground state is in some doubt; see the notes after the results.", "structure": {"cell": {"a": 4.094, "c": 3.814}, "sites": [["Zr", "1a", 0, 0, 0], ["Rh", "2e", 0, 0.5, 0.5], ["Au", "1c", 0.5, 0.5, 0]], "relaxed_in": "r²SCAN", "starting_structure": "a calculated one from the Alexandria database"}, "values": {"filled_shells": {"Zr 4d": {"electrons_per_atom": 2.9, "centre_eV": -2.99, "lower_mark_eV": -5.9, "upper_mark_eV": -0.7}, "Rh 4d": {"electrons_per_atom": 8.4, "centre_eV": -2.28, "lower_mark_eV": -4.8, "upper_mark_eV": -0.6}, "Au 5d": {"electrons_per_atom": 9.5, "centre_eV": -5.13, "lower_mark_eV": -6.0, "upper_mark_eV": -2.4}}, "states_at_the_fermi_level_per_eV_per_atom": 0.72, "mean_states_per_eV_per_atom_in_ranges_from_the_fermi_level": {"−1.5 to 0 eV": 1.05, "−0.3 to 0 eV": 0.85, "0 to 0.3 eV": 0.52, "0 to 1.5 eV": 0.2}, "shares_at_the_fermi_level_percent": {"Rh 4d": 72, "Au 5d": 11, "Zr 4d": 8, "the rest": 10}, "states_at_the_fermi_level_per_eV_per_atom_of_its_element": {"Zr 4d": 0.22, "Rh 4d": 1.04, "Au 5d": 0.3}}, "ground_state": {"method": "r²SCAN", "program": "our DFT code", "energy_above_hull_meV_per_atom": 0, "magnetic_order": "ferromagnetic", "kind_of_order_is_decided_in_this_method": false}, "notes_on_the_results": {"notes": ["Within 1.5 eV of the Fermi level the density of states, per eV and atom and averaged over about 0.1 eV, is highest (1.51) at the lower end of that range. Within 1.5 eV of the Fermi level it is lowest (0.051) at +0.95 eV.", "The remaining notes are on the crystal's structure and ground state.", "The magnetic order is undecided, since the lowest states are too close to rank with confidence. DFT often gives a metal weak moments that the real one lacks, so this one's may not be real."]}, "run_times": {"this_property": ["Our DFT code, r²SCAN single point with density of states (4 atoms, 9×9×9 k-mesh, 4,352-point k-mesh for the density of states, spin-polarised): 59 s on 4 vCPUs (AMD EPYC)."]}}